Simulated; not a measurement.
{"formula": "BiMgS2Br", "space_group": "C2/m", "property": "spin–orbit splittings at the band edges", "method": {"name": "r²SCAN with spin–orbit coupling", "program": "dft", "known_error": "In our tests on 11 semiconductors with no atom heavier than tellurium, r²SCAN's split-off energies were typically 5% under the measured ones (in Carrier and Wei, arXiv:cond-mat/0403409), while its gaps are usually too narrow, and its spin splittings have had only one test against measurement (Sakano et al., arXiv:1205.3005)."}, "notes": ["The bands, and so the gap, were made self-consistent with spin–orbit coupling, with no atom moved.", "The crystal has an inversion, which with time reversal keeps every level twofold, so no band's spins are split.", "Coordinates of k are in the reciprocal axes of the conventional cell.", "The remaining notes are on the crystal's structure and ground state.", "Without spin–orbit coupling, the gap in r²SCAN of a compound of Pb, Bi or Po can be far wider than the real one, as it is in PbTe and Bi₂Te₃.", "With spin–orbit coupling a gap in r²SCAN is usually too narrow, so it needn't be nearer the real one than the gap without."], "values": {"r²SCAN_gap_without_the_coupling_eV": 2.64, "r²SCAN_gap_with_the_coupling_eV": 2.12, "valence_top_at": "zone-boundary point k = (0, 0, 0.5)", "conduction_bottom_at": "zone-boundary point k = (1, 0, 0)", "valence_spin_splitting_meV": 0, "valence_spin_splitting_coefficient_α_eV_Å": 0, "conduction_spin_splitting_meV": 0, "conduction_spin_splitting_coefficient_α_eV_Å": 0}, "structure": {"cell": {"a": 12.755, "b": 3.929, "c": 9.615, "beta": 91.4}, "sites": [["Bi", "4i", 0.2886, 0, 0.1961], ["Mg", "2a", 0, 0, 0], ["Mg", "2c", 0, 0, 0.5], ["S", "4i", 0.0718, 0, 0.755], ["S", "4i", 0.3625, 0, 0.9475], ["Br", "4i", 0.3666, 0, 0.5636]], "relaxed_in": "r²SCAN", "starting_structure": "a calculated one, made by putting other elements into a structure from the Materials Project or the Crystallography Open Database and relaxing it with the learned potential PET-OMat"}, "ground_state": {"method": "r²SCAN", "program": "dft", "energy_above_hull_meV_per_atom": 0, "magnetic_order": "none"}, "notes_on_the_results": {"notes": ["Without the coupling, neither edge is a threefold level that lies clear of the other bands, so no split-off energy is given."]}, "run_times": {"this_property": ["r²SCAN+SOC single point with band energies (10 atoms, 40 k-points, with a search for the band edges over many further k-points): 11 s on 16 vCPUs (AMD EPYC)."]}}